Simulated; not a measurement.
{"formula": "KGaUBr6", "space_group": "P-31c", "property": "band gap", "method": {"name": "HSE06, without phonons or spin–orbit coupling", "program": "dft", "known_error": "We have no test on such magnets, and in our tests on four magnetic dioxides of actinides HSE06 missed the measured gap by 0.3 eV on average."}, "notes": ["The least direct gap is taken within one spin.", "HSE06's band edges were sought on its k-mesh, at points where the ground state's bands lie at or near their edges, and where its own levels pointed to a narrower gap. So a place that symmetry doesn't fix is usually taken from those bands, and is only rough.", "Spin–orbit coupling, which is left out, splits a partly filled f shell, and may change this gap markedly.", "Coordinates of k are in the reciprocal axes of the conventional cell.", "The remaining notes are on the crystal's structure and ground state.", "The ground state's moments on uranium are the spins alone, without the orbital moments that spin–orbit coupling brings. The real moments on uranium, and their order, may be quite different, or they may vanish.", "r²SCAN+U can choose the wrong magnetic order, or give one to a crystal that really has none."], "caution": "The crystal's structure or ground state is in some doubt; see the notes after the results.", "values": {"band_gap_eV": 2.6, "gap_type": "indirect", "valence_top_at": "Γ", "conduction_bottom_at": "near k = (0.35, 0.3, 0.08)", "least_direct_gap_eV": 2.64, "least_direct_gap_at": "Γ", "band_gap_with_spin_orbit_eV": null, "sizes_of_the_largest_moments_within_atomic_spheres_μB": {"U": 1.95}}, "structure": {"cell": {"a": 7.708, "c": 13.552}, "sites": [["K", "2b", 0, 0, 0], ["Ga", "2c", "1/3", "2/3", 0.25], ["U", "2d", "2/3", "1/3", 0.25], ["Br", "12i", 0.0294, 0.378, 0.6312]], "relaxed_in": "r²SCAN+U (U = 1 eV on uranium)", "starting_structure": "a calculated one from the Alexandria database"}, "ground_state": {"method": "r²SCAN+U", "program": "dft", "energy_above_hull_meV_per_atom": 102, "band_gap_eV": 1.46, "band_gap_with_spin_orbit_eV": 1.26, "magnetic_order": "ferromagnetic", "kind_of_order_is_decided_in_this_method": false}, "notes_on_the_results": {"notes": ["Both edges belong to the majority spin.", "HSE06 with spin–orbit coupling isn't set up here for magnets. The change that the coupling makes in r²SCAN+U would leave a gap of 2.40 eV, but what it does to this partly filled shell there needn't hold in HSE06.", "The remaining notes are on the crystal's structure and ground state.", "The magnetic order is undecided, since the lowest states are too close to rank with confidence. The spins lie 7.7 Å or more apart and hardly couple, so they would be paramagnetic at all but the lowest temperatures."]}, "run_times": {"this_property": ["HSE06 single point with band energies (18 atoms, 12 k-points, bands at 3 k-points, spin-polarised): 7.5 min on 16 vCPUs (Intel Xeon).", "HSE06 single point with band energies (18 atoms, 12 k-points, bands at 3 k-points, spin-polarised): 3.0 min on 32 vCPUs (Intel Xeon).", "PBEsol+U single point, 2 runs (18 atoms, 2×2×2 k-mesh, spin-polarised): 30 to 33 s each on 4 vCPUs (Intel Xeon).", "PBEsol+U search for the lowest filling of the orbitals (18 atoms, 2×2×2 k-mesh, spin-polarised, light settings): 2.5 min on 4 vCPUs (Intel Xeon).", "Together these used 3.8 vCPU-hours."]}}